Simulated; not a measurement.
{"formula": "AgAsS", "space_group": "Pnma", "property": "surface energy and band edges", "of": {"face": "(1 0 0)", "termination": "Ag, with S at 0.10 Å beneath it as cut"}, "method": {"name": "r²SCAN on a slab, with HSE06 for the band edges that are marked so", "program": "dft", "known_error": "In our tests on ten faces, ionisation energies were on average 0.4 eV off in HSE06 and 0.8 in r²SCAN, and up to 1.1 and 1.7 too low (MgO), and seven faces' affinities 0.3 and 0.4 eV off on average, and up to 0.9 and 1.2; the surface energy is untested."}, "notes": ["The cut breaks 8.6 Ag–S (2.53 Å) bonds per nm², for the two new faces together.", "The slab is bare and stoichiometric. A learned potential (PET-OMat) chose its cut and starting positions, from which r²SCAN relaxed it, with its middle held. A reconstruction may have been missed.", "The remaining notes are on the crystal's structure and ground state.", "r²SCAN puts Cu's and Ag's filled d levels too high, so such a compound's gap is typically 0.6 to 1.1 eV too narrow, and can close."], "structure": {"cell": {"a": 12.029, "b": 3.863, "c": 6.048}, "sites": [["Ag", "4c", 0.1651, 0.25, 0.066], ["As", "4c", 0.0105, 0.25, 0.3648], ["S", "4c", 0.3431, 0.25, 0.2902]], "relaxed_in": "r²SCAN", "starting_structure": "a calculated one from the Materials Project", "slab": {"atoms": 24, "thickness_A": 24.1, "surface_cell": {"a": 3.86, "b": 6.05, "gamma": 90.0}}}, "values": {"surface_energy_J_per_m2": 0.29, "ionisation_energy_eV": 4.67, "electron_affinity_eV": 4.56, "ionisation_energy_hse06_eV": 5.0, "electron_affinity_hse06_eV": 4.4, "gap_at_face_eV": 0.11, "tensile_surface_stress_averaged_over_directions_N_per_m": -0.1, "outer_atoms_move_out_from_slab_middle_A": {"Ag": -0.47}}, "ground_state": {"method": "r²SCAN", "program": "dft", "energy_above_hull_meV_per_atom": 17, "magnetic_order": "none"}, "run_times": {"this_property": ["The learned potential PET-OMat, first guess at the structure, which DFT may not use (12 atoms): 12 s on 4 vCPUs (AMD EPYC).", "The learned potential PET-OMat, screening and relaxations of candidate slabs, 3 runs (at most 128 atoms): from 1.8 min (1 face) to 6.3 min (13 faces) on 16 vCPUs (AMD EPYC), summing to 10 min.", "r²SCAN relaxation in a fixed cell (12 atoms, 24 k-points, cell with vacuum, 6 steps): 29 s on 4 vCPUs (AMD EPYC).", "r²SCAN relaxation in a fixed cell, 12 runs (cell with vacuum): from 23 s (24 atoms, 30 k-points, 2 steps) to 2.3 min (60 atoms, 18 k-points, 7 steps) on 16 vCPUs (AMD EPYC), summing to 11 min.", "r²SCAN single point, 5 runs: from 13 s (12 atoms, 15 k-points, cell with vacuum) to 49 s (24 atoms, 40 k-points, cell with vacuum) on 4 vCPUs (AMD EPYC), summing to 2.4 min.", "r²SCAN single point, 11 runs: from 14 s (36 atoms, 8 k-points, cell with vacuum) to 1.9 min (60 atoms, 45 k-points, cell with vacuum) on 16 vCPUs (AMD EPYC), summing to 8.5 min.", "r²SCAN single point with band energies, 3 runs (cell with vacuum): from 31 s (24 atoms, 40 k-points, bands at 26 k-points) to 3.1 min (60 atoms, 45 k-points, bands at 14 k-points) on 16 vCPUs (AMD EPYC), summing to 5.3 min.", "r²SCAN single point with band energies (12 atoms, 64 k-points, bands at 1 k-point): 11 s on 4 vCPUs (AMD EPYC).", "HSE06 single point with band energies, 2 runs (12 atoms, 64 k-points): 25 s (bands at 1 k-point) and 32 s (bands at 4 k-points) on 16 vCPUs (AMD EPYC).", "HSE06 single point, 5 runs: from 20 s (12 atoms, 15 k-points, cell with vacuum) to 4.7 min (36 atoms, 8 k-points, cell with vacuum) on 16 vCPUs (AMD EPYC), summing to 11 min.", "Together these used 13 vCPU-hours.", "These runs were for 5 cuts of its faces together."]}}